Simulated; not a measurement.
{"formula": "Ca2ZnF6", "space_group": "P2_1/c", "property": "refractive index and optical absorption", "method": {"name": "r²SCAN by independent particles, moved to HSE06's gap, without excitons, local fields, phonons or spin–orbit coupling", "program": "dft", "known_error": "In our tests on 54 crystals with direct gaps over 1.2 eV, it missed the refractive index measured below the gap by 3% on average, while Abbe numbers were about a quarter too high, and absorption near the edge was often only half the measured."}, "notes": ["The onsets rest on HSE06's gap, which is too narrow in such halides, and leave out excitons, which lower a real edge and so take back part of that error. In our tests on five, that gap lay from 1.5 eV under the measured edge of absorption to 0.3 above it.", "The remaining notes are on the crystal's structure and ground state.", "The gap of a halide in r²SCAN is typically 25 to 35% too narrow, by our tests."], "structure": {"cell": {"a": 5.456, "b": 5.793, "c": 8.961, "beta": 119.14}, "sites": [["Ca", "4e", 0.3095, 0.0907, 0.767], ["Zn", "2a", 0, 0, 0], ["F", "4e", 0.0593, 0.083, 0.2282], ["F", "4e", 0.2621, 0.7176, 0.0989], ["F", "4e", 0.355, 0.1728, 0.0538]], "relaxed_in": "r²SCAN", "starting_structure": "a calculated one from the Alexandria database"}, "values": {"refractive_index_at_long_wavelengths": 1.45, "electronic_permittivity": 2.09, "refractive_index_at_589_nm": 1.45, "refractive_index_at_589_nm_by_polarisation": {"at 10° from c": 1.44, "along b": 1.46, "at 19° from a": 1.46}, "birefringence_at_long_wavelengths": 0.017, "birefringence_at_589_nm": 0.017, "abbe_number": 100, "onset_of_direct_absorption_at_1_per_μm_eV": 9.12, "onset_above_band_gap_eV": 1.16, "onset_of_direct_absorption_at_10_per_μm_eV": 9.57, "direct_absorption_at_589_nm_per_μm": 0, "efficiency_of_an_ideal_solar_cell_0.5_μm_thick_by_direct_absorption_percent": 0.0}, "ground_state": {"method": "r²SCAN", "program": "dft", "energy_above_hull_meV_per_atom": 76, "magnetic_order": "none"}, "notes_on_the_results": {"notes": ["Every transition is moved up by 1.72 eV, which makes the least direct gap 8.00 eV, as in HSE06. The band gap in HSE06 is 7.95 eV, and without phonons nothing is absorbed between the two.", "The transition across r²SCAN's least direct gap, at Γ, is forbidden or nearly so: its Kane energy 2|p|²/m is under 0.01 eV. The first transition at that point whose mean Kane energy is 1 eV or more lies 1.13 eV higher.", "Direct absorption that is under 1 per μm, but can still matter in a thick piece, begins at the least direct gap of 8.00 eV.", "Some polarisation reaches 1 per μm at 9.09 eV, and at 9.27 eV all of them do, a spread of 0.18 eV. The first polarisation lies at 17° from c and the last along b, 90° apart.", "Up to 15 eV, the mean ε₂, smoothed by 0.1 eV, has a peak of 2.4 at 12.8 eV."]}, "run_times": {"this_property": ["HSE06 single point with band energies (18 atoms, 24 k-points, bands at 4 k-points): 15 s on 16 vCPUs (AMD EPYC).", "r²SCAN single point with independent-particle optics (18 atoms, 72 k-points, 36-point k-mesh for the optics, 152 bands, k·p interpolation between the k-points): 76 s on 4 vCPUs (AMD EPYC).", "r²SCAN single point with independent-particle optics (18 atoms, 72 k-points, 1 k-point for the optics, 57 empty bands): 24 s on 4 vCPUs (AMD EPYC).", "Together these used 11 vCPU-minutes."]}}